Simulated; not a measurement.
{"material": "LaMgAg", "space_group": "P-62m (189)", "method": "Plane-wave PAW DFT in our DFT code, on a perfect, fully ordered crystal, which may really be disordered, or stable only at another pressure or temperature. The main method, r²SCAN, relaxed it at 0 K within its space group, and searched its primitive cell for a lower electronic or magnetic state. Its Fermi surface is in r²SCAN, PBEsol, LAK (the meta-GGA of Lebeda, Aschebrock and Kümmel), HSE06 and r²SCAN with spin–orbit coupling, all from that structure and any moments, with no further search. Spin–orbit coupling is left out unless it's named. The interpolated bands were cut into sheets at a row of energies, for a thermal mean at 295 K, and Chambers's formula was summed over the electrons' semiclassical orbits on them, without magnetic breakdown. Except in any section on phonons, the scattering isn't calculated. Every state is assumed to have either the same mean free path λ or the same relaxation time, whose size then cancels from the weak-field Hall coefficient. In r²SCAN with spin–orbit coupling the sheets are the program's coarser ones, since the run with the usual ones failed. The Hall tensors for assumed scattering in r²SCAN with spin–orbit coupling, at 295 K, and any bands' parts of them, come instead from further runs, in which our own code summed the weak-field limit of Chambers's formula over the sheets' triangles, with no orbits. Those sheets were cut at the usual accuracy, though in r²SCAN with spin–orbit coupling without the program's optional refinement.", "definitions": "The Hall tensor R is that of E = (R B) × J, and is negative for electrons. Its mean is a third of its trace. The Hall density is 1/|eR|, from that mean, and counts the carriers only for a single round pocket. ρλ is the resistivity times an equal path, and its mean is that of the mean conductivity. The Hall mobility is the size of the mean R over the mean resistivity, so in an anisotropic metal it mixes directions. It's left out where the anisotropy is extreme, or puts it above the mobility for every choice of axes. The ballistic conductance is per area of the named plane. x lies along a, y in the plane of a and b, and z at right angles to both.", "tests": "Our tests, as shares of a Hall tensor's largest component (or of 0.5e-10 m³/C, if that is more), for assumed scattering: in the main method, finer meshes and sheets moved about 4,000 metals' tensors at 0 K by a median 0.3%, about one in 100 by over 10%, and the worst by 56%. Our own sum over the triangles stands in for the orbits where the usual sheets failed, where ρλ differs over tenfold between directions, or where the tensors at 0 and 295 K lie very far apart. In PBEsol, VASP with BoltzTraP2 repeated 131 cells of up to 8 atoms within a median 2.5% for equal paths and 5% for equal times, though a tenth were over about 20% off, and the worst 73%. The finer settings moved the mean transverse magnetoresistance at 100 T nm by a median 0.3% of itself and up to 20%, where it's over 0.001%. HSE06's k-mesh is twice as coarse as the others', and neither it nor the phonons' meshes were tested.", "lab_check": "Our Hall coefficients missed their lab check, which was fixed beforehand for equal paths. In 15 nonmagnetic compounds at room temperature, two of them silicides and none an aluminide, the main method's differed from the measured ones by a median 59%, with one sign wrong, and 5 of 14 elements' signs were wrong too. For equal times the compounds' differed by 57%, with no sign wrong. With the phonons' own scattering they differed by 39%, with no sign wrong, in the 14 that gave a value. Most of the measurements are of films or were read off figures, and three doubtful ones were left out. Other studies of three of our worst misses, which we looked for only afterwards, differ from those used by up to tenfold and lie nearer to ours, so these figures may overstate our errors up to twofold.", "series": ["Crystals in P-62m with 3 La, 3 Mg and 1+2 X in the primitive cell: Hall coefficients"], "doubts": ["Some of these results are doubtful; see the notes after them."], "with_the_phonons'_scattering": "Its phonons weren't calculated, so its stability is unchecked too.", "Hall_coefficient_at_295_K_for_assumed_scattering_1e-10_m3_C": {"r²SCAN": {"equal_mean_free_paths": {"field along a": 0.064, "field along c": 5.87, "mean": 2.0}, "equal_relaxation_times": {"field along a": 1.31, "field along c": 9.33, "mean": 3.98}}, "PBEsol": {"equal_mean_free_paths": {"field along a": -0.242, "field along c": 6.56, "mean": 2.03}, "equal_relaxation_times": {"field along a": 0.222, "field along c": 8.94, "mean": 3.13}}, "LAK": {"equal_mean_free_paths": {"field along a": 0.068, "field along c": 5.38, "mean": 1.84}, "equal_relaxation_times": {"field along a": 1.63, "field along c": 8.93, "mean": 4.06}}, "HSE06": {"equal_mean_free_paths": {"field along a": 0.466, "field along c": 7.53, "mean": 2.82}, "equal_relaxation_times": {"field along a": 1.43, "field along c": 10.4, "mean": 4.42}}, "r²SCAN with spin–orbit coupling": {"equal_mean_free_paths": {"field along a": 0.25, "field along c": 5.5, "mean": 2.0}, "equal_relaxation_times": {"field along a": 1.62, "field along c": 8.99, "mean": 4.08}}}, "its_mean_for_equal_paths": {"sign": "All 5 methods with a value have it positive, though they share that assumption.", "range_across_methods_1e-10_m3_C": 0.98, "as_percent_of_their_mean_size": 46.0}, "from_that_mean": {"r²SCAN": {"sign": "as of holes", "Hall_density_1e22_per_cm3": 3.12, "Hall_density_per_atom": 0.823, "Hall_mobility_for_each_nm_of_path_cm2_V_s": 1.22}, "PBEsol": {"sign": "as of holes", "Hall_density_1e22_per_cm3": 3.08, "Hall_density_per_atom": 0.81, "Hall_mobility_for_each_nm_of_path_cm2_V_s": 1.2}, "LAK": {"sign": "as of holes", "Hall_density_1e22_per_cm3": 3.39, "Hall_density_per_atom": 0.893, "Hall_mobility_for_each_nm_of_path_cm2_V_s": 1.11}, "HSE06": {"sign": "as of holes", "Hall_density_1e22_per_cm3": 2.21, "Hall_density_per_atom": 0.583, "Hall_mobility_for_each_nm_of_path_cm2_V_s": 1.75}, "r²SCAN with spin–orbit coupling": {"sign": "as of holes", "Hall_density_1e22_per_cm3": 3.12, "Hall_density_per_atom": 0.821, "Hall_mobility_for_each_nm_of_path_cm2_V_s": 1.18}}, "by_band_in_r²SCAN_for_equal_paths": {"about": "The bands near the Fermi level, upwards in energy, but for those with next to no part. Two that a screw axis sticks together on a face of the zone count as one.", "bands": [{"percent_of_the_conductivity": 8.5, "part_of_the_mean_Hall_coefficient_1e-10_m3_C": 1.21}, {"percent_of_the_conductivity": 21.0, "part_of_the_mean_Hall_coefficient_1e-10_m3_C": 1.77}, {"percent_of_the_conductivity": 21.6, "part_of_the_mean_Hall_coefficient_1e-10_m3_C": 0.509}, {"percent_of_the_conductivity": 23.4, "part_of_the_mean_Hall_coefficient_1e-10_m3_C": 0.957}, {"percent_of_the_conductivity": 24.8, "part_of_the_mean_Hall_coefficient_1e-10_m3_C": -2.18}, {"percent_of_the_conductivity": 0.7, "part_of_the_mean_Hall_coefficient_1e-10_m3_C": -0.277}]}, "magnetoresistance": {"about": "The rise of the resistivity in a field, in % and to no finer than 0.001, for equal paths. It depends only on the field times the path. A mean is over fields and currents along x, y and z. These values have no lab check.", "transverse_mean": {"r²SCAN": {"100 T nm": 2.2, "1000 T nm": 64.0}, "PBEsol": {"100 T nm": 2.2, "1000 T nm": 65.0}, "LAK": {"100 T nm": 2.2, "1000 T nm": 64.0}, "HSE06": {"100 T nm": 2.1, "1000 T nm": 61.0}, "r²SCAN with spin–orbit coupling": {"100 T nm": 2.0, "1000 T nm": 64.0}}, "longitudinal_mean": {"r²SCAN": {"100 T nm": 1.3, "1000 T nm": 25.0}, "PBEsol": {"100 T nm": 1.3, "1000 T nm": 23.0}, "LAK": {"100 T nm": 1.2, "1000 T nm": 24.0}, "HSE06": {"100 T nm": 1.3, "1000 T nm": 23.0}, "r²SCAN with spin–orbit coupling": {"100 T nm": 1.1, "1000 T nm": 22.0}}, "in_r²SCAN_at_100_T_nm": {"field along x": {"current along x": 1.7, "current along y": 3.6, "current along z": 1.2}, "field along y": {"current along x": 3.6, "current along y": 1.7, "current along z": 1.2}, "field along z": {"current along x": 1.9, "current along y": 1.9, "current along z": 0.53}}}, "Fermi_surface": {"r²SCAN": {"rho_lambda_1e-16_ohm_m2": {"along a": 21.9, "along c": 11.0, "mean": 16.4}, "mean_speed_1e5_m_s": 3.38, "ballistic_conductance_1e15_S_m2": {"(0001)": 0.578, "(10-10)": 0.368, "(11-20)": 0.374, "(10-11)": 0.538}}, "PBEsol": {"rho_lambda_1e-16_ohm_m2": {"along a": 21.6, "along c": 11.7, "mean": 16.8}, "mean_speed_1e5_m_s": 3.16, "ballistic_conductance_1e15_S_m2": {"(0001)": 0.55, "(10-10)": 0.37, "(11-20)": 0.376, "(10-11)": 0.516}}, "LAK": {"rho_lambda_1e-16_ohm_m2": {"along a": 22.2, "along c": 10.9, "mean": 16.5}, "mean_speed_1e5_m_s": 3.37, "ballistic_conductance_1e15_S_m2": {"(0001)": 0.576, "(10-10)": 0.361, "(11-20)": 0.365, "(10-11)": 0.537}}, "HSE06": {"rho_lambda_1e-16_ohm_m2": {"along a": 22.1, "along c": 10.5, "mean": 16.1}, "mean_speed_1e5_m_s": 3.78, "ballistic_conductance_1e15_S_m2": {"(0001)": 0.597, "(10-10)": 0.365, "(11-20)": 0.37, "(10-11)": 0.553}}, "r²SCAN with spin–orbit coupling": {"rho_lambda_1e-16_ohm_m2": {"along a": 22.8, "along c": 11.2, "mean": 17.0}, "mean_speed_1e5_m_s": 3.39, "ballistic_conductance_1e15_S_m2": {"(0001)": 0.562, "(10-10)": 0.353, "(11-20)": 0.358, "(10-11)": 0.521}}}, "at_0_K": {"Hall_coefficient_1e-10_m3_C": {"r²SCAN": {"equal_mean_free_paths": {"field along a": -0.098, "field along c": 6.65, "mean": 2.15}, "equal_relaxation_times": {"field along a": 1.43, "field along c": 9.64, "mean": 4.17}}}, "largest_change_of_a_component_with_finer_meshes_and_sheets_in_r²SCAN": {"equal_mean_free_paths": {"1e-10_m3_C": 0.011, "percent_of_the_largest_component": 0.2}, "equal_relaxation_times": {"1e-10_m3_C": 0.028, "percent_of_the_largest_component": 0.3}}}, "copper_calculated_likewise": {"Hall_coefficient_at_295_K_1e-10_m3_C": {"with_the_phonons'_scattering": {"r²SCAN": -0.399, "PBEsol": -0.389, "RPBE": -0.477}, "equal_mean_free_paths": {"r²SCAN": -0.357, "PBEsol": -0.358, "LAK": -0.35, "HSE06": -0.375}, "equal_relaxation_times": {"r²SCAN": -0.452, "PBEsol": -0.453, "LAK": -0.444, "HSE06": -0.472}}, "transverse_magnetoresistance_at_100_T_nm_percent": {"r²SCAN": 0.027, "PBEsol": 0.027, "LAK": 0.027, "HSE06": 0.028}}, "structure_in_r²SCAN": {"conventional_cell": {"lengths_A": [7.9391, 7.9391, 4.3398], "angles_deg": [90.0, 90.0, 120.0]}, "primitive_vectors_A": [[7.9391, 0.0, 0.0], [-3.9696, 6.8755, 0.0], [0.0, 0.0, 4.3398]], "fractional_sites": [["La", 0.4174, 0.0, 0.0], ["La", 0.0, 0.4174, 0.0], ["La", 0.5826, 0.5826, 0.0], ["Mg", 0.7649, 0.0, 0.5], ["Mg", 0.0, 0.7649, 0.5], ["Mg", 0.2351, 0.2351, 0.5], ["Ag", 0.0, 0.0, 0.0], ["Ag", 0.3333, 0.6667, 0.5], ["Ag", 0.6667, 0.3333, 0.5]]}, "notes_on_the_results": {"doubts": ["In HSE06 the program warned of a possible lower state, with a gap or unpaired spins, though true metals can get that warning too. None was searched for."]}, "run_times": ["r²SCAN relaxation of the crystal, with a search for lower electronic states, in our DFT code (9 atoms): 1,298 s on 32 vCPUs (Intel Xeon).", "r²SCAN Fermi sheets at 295 K, with their orbits in a magnetic field, in our DFT code (9 atoms): 439 s on 16 vCPUs (AMD EPYC).", "r²SCAN Fermi sheets at 0 K, with their orbits in a magnetic field, in our DFT code, 2 runs (9 atoms): 58 to 139 s each on 16 vCPUs (Intel Xeon).", "PBEsol Fermi sheets at 295 K, with their orbits in a magnetic field, in our DFT code (9 atoms): 194 s on 16 vCPUs (AMD EPYC).", "LAK Fermi sheets at 295 K, with their orbits in a magnetic field, in our DFT code (9 atoms): 389 s on 16 vCPUs (Intel Xeon).", "HSE06 Fermi sheets at 295 K, with their orbits in a magnetic field, in our DFT code (9 atoms): 164 s on 16 vCPUs (AMD EPYC).", "r²SCAN with spin–orbit coupling Fermi sheets at 295 K, with their orbits in a magnetic field, in our DFT code, in which at least one calculation stopped for want of memory: 197 s on 16 vCPUs (AMD EPYC).", "r²SCAN with spin–orbit coupling Fermi sheets at 295 K, with their orbits in a magnetic field, in our DFT code (9 atoms): 231 s on 16 vCPUs (Intel Xeon).", "r²SCAN with spin–orbit coupling Fermi sheets at 295 K, for the sum over their triangles, in our DFT code (9 atoms): 131 s on 16 vCPUs (AMD EPYC)."]}